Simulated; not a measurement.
{"formula": "Fe2TiO5", "space_group": "Cmcm", "property": "magnetic ground state among collinear orders", "method": {"name": "r²SCAN+U (U = 2.5 eV on Fe and 1.4 eV on Ti)", "program": "dft", "known_error": "On oxides and halides with a U in our tests, it told rightly whether a magnet has a net moment or is an antiferromagnet in 158 of 184, missed measured ordered moments by 0.3 μB on average, and gave an order to 10 of 11 that really have none. Its competing phases and elements may have used one too. Put on one zero, their energies agreed within 0.13 meV per atom in nine of ten, but about one magnetic run in fifty ended in another state."}, "notes": ["The moments are spins alone, and a site's is that within a sphere whose radius is about 0.4 of its atom's shortest bond.", "A label such as O3 counts that element's sites, in the structure's order.", "A real form can lie above another if it is made at high pressure or temperature. DFT can also misrank two forms, as r²SCAN puts rutile above anatase, and hcp Co above bcc.", "In our tests on oxides, the gap in r²SCAN with a U missed measured ones by 0.5 eV on average, and was about as often too wide as too narrow."], "caution": "Some of these results are doubtful; see the notes after them.", "values": {"magnetic_order": "antiferromagnetic", "kind_of_order_is_decided_in_this_method": true, "net_moment_μB_per_formula_unit": 0.0, "site_moments_μB": {"Fe": [3.9, -3.9], "O3": [0.07, -0.07]}, "list_of_orders": [{"order": "the ground state's order (spins opposed in all of the Fe–Fe pairs at 2.99 Å, half at 3.13 Å, all at 3.75 Å and all at 3.78 Å)", "energy_meV_per_magnetic_atom": -108}, {"order": "spins opposed in none of the Fe–Fe pairs at 2.99 Å, half at 3.13 Å, all at 3.75 Å and all at 3.78 Å", "energy_meV_per_magnetic_atom": -105}, {"order": "spins opposed in all of the Fe–Fe pairs at 2.99 Å, half at 3.13 Å, all at 3.75 Å and none at 3.78 Å", "energy_meV_per_magnetic_atom": -98}, {"order": "spins opposed in none of the Fe–Fe pairs at 2.99 Å, half at 3.13 Å, all at 3.75 Å and none at 3.78 Å", "energy_meV_per_magnetic_atom": -96}, {"order": "parallel spins", "energy_meV_per_magnetic_atom": 0}]}, "structure": {"cell": {"a": 3.734, "b": 9.875, "c": 9.945}, "sites": [["Fe", "8f", 0, 0.14, 0.0623], ["Ti", "4c", 0, 0.8191, 0.25], ["O", "4c", 0, 0.2527, 0.25], ["O", "8f", 0, 0.0474, 0.6188], ["O", "8f", 0, 0.3064, 0.5783]], "relaxed_in": "r²SCAN+U (U = 2.5 eV on Fe and 1.4 eV on Ti)", "starting_structure": "a calculated one from the Materials Project"}, "ground_state": {"method": "r²SCAN+U", "program": "dft", "energy_above_hull_meV_per_atom": 28}, "notes_on_the_results": {"notes": ["By their coarse meshes of k-points, the list's energies can be several meV off.", "Another structure of this formula, one from the Materials Project in space group Cmc2_1, lies 9 meV per atom below the crystal.", "Spins are opposed in all of the Fe–Fe pairs at 3.03 Å and in half at 3.12 Å. The pairs that O bridges at over 140° are Fe–O–Fe at 3.73 Å (147°), all opposed.", "This is the lowest state found from 14 collinear starts. The list's distances and energies, per Fe, are from rougher runs with fewer k-points, on the structure relaxed from parallel spins. With the two compared states relaxed and with the full k-points, this state lies 116 meV per Fe below parallel spins. The list leaves out further states, from −27 up."]}}